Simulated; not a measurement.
{"series": "Responses to fields and strains: Zn0.67Mg0.33O with n uncompensated anion vacancies, in a cell of 48 formula units, stress-free", "what_changes": "the number n", "about": "These values are gathered from the members' own records, and the series may have further members that aren't given here. A pair of members is compared in the methods that have both. The methods disagree on it if two put it in opposite orders, each by more than any stated margin, and it's otherwise too close to tell if one is within that margin. Signs are counted likewise. A percentage is null where the mean size is within the margin. Agreement between methods doesn't show that they're right.", "quantities": [{"quantity": "the wurtzite phase's static permittivity along c", "methods_and_checks": ["DFT, for one domain at 0 K, from structures that the learned potential PET-MAD proposed. Each functional has its own relaxations. Against measurements, the static permittivity of stress-free cells in r²SCAN+rVV10 had errors of +12 to +18% (2 values) in ZnO and its alloys."], "members": [{"member": "n = 1 (Zn32Mg16O47)", "r²SCAN+rVV10": 8.54, "r²SCAN": 8.66, "PBEsol": 9.32, "LDA": 8.75, "HSE06": 8.49}, {"member": "n = 2 (Zn32Mg16O46)", "r²SCAN+rVV10": 8.83, "r²SCAN": 8.96, "PBEsol": 9.61, "LDA": 9.03, "HSE06": 8.84}, {"member": "n = 3 (Zn32Mg16O45)", "r²SCAN+rVV10": 9.16, "r²SCAN": 9.31, "PBEsol": 9.94, "LDA": 9.32, "HSE06": 9.25}], "agreement": {"margin": 0.05, "all methods": {"on_each_member's_sign": {"agree": 3, "disagree": 0}, "on_each_pair's_order": {"agree": 3, "disagree": 0}}, "r²SCAN against r²SCAN+rVV10": {"on_each_member's_sign": {"agree": 3, "disagree": 0}, "on_each_pair's_order": {"agree": 3, "disagree": 0}, "mean_difference": 0.133, "mean_absolute_difference_as_percent_of_the_mean_size": 1.5, "mean_absolute_difference_in_changes_between_members_as_percent_of_their_mean_size": 4.8}, "PBEsol against r²SCAN+rVV10": {"on_each_member's_sign": {"agree": 3, "disagree": 0}, "on_each_pair's_order": {"agree": 3, "disagree": 0}, "mean_difference": 0.78, "mean_absolute_difference_as_percent_of_the_mean_size": 8.8, "mean_absolute_difference_in_changes_between_members_as_percent_of_their_mean_size": 0.0}, "LDA against r²SCAN+rVV10": {"on_each_member's_sign": {"agree": 3, "disagree": 0}, "on_each_pair's_order": {"agree": 3, "disagree": 0}, "mean_difference": 0.19, "mean_absolute_difference_as_percent_of_the_mean_size": 2.1, "mean_absolute_difference_in_changes_between_members_as_percent_of_their_mean_size": 8.1}, "HSE06 against r²SCAN+rVV10": {"on_each_member's_sign": {"agree": 3, "disagree": 0}, "on_each_pair's_order": {"agree": 3, "disagree": 0}, "mean_difference": 0.0167, "mean_absolute_difference_as_percent_of_the_mean_size": 0.6, "mean_absolute_difference_in_changes_between_members_as_percent_of_their_mean_size": 22.6}}}, {"quantity": "the wurtzite phase's e33, in C/m²", "methods_and_checks": ["DFT, for one domain at 0 K, from structures that the learned potential PET-MAD proposed. Each functional has its own relaxations. Against measurements, the constants e of stress-free cells in r²SCAN+rVV10 had errors of +9 to +43% (3 values) in ZnO and its alloys."], "members": [{"member": "n = 1 (Zn32Mg16O47)", "r²SCAN+rVV10": 1.4, "r²SCAN": 1.34, "PBEsol": 1.34, "LDA": 1.41, "HSE06": 1.25}, {"member": "n = 2 (Zn32Mg16O46)", "r²SCAN+rVV10": 1.43, "r²SCAN": 1.34, "PBEsol": 1.35, "LDA": 1.44, "HSE06": 1.23}, {"member": "n = 3 (Zn32Mg16O45)", "r²SCAN+rVV10": 1.37, "r²SCAN": 1.29, "PBEsol": 1.31, "LDA": 1.4, "HSE06": 1.17}], "agreement": {"margin": 0.015, "all methods": {"on_each_member's_sign": {"agree": 3, "disagree": 0}, "on_each_pair's_order": {"agree": 1, "disagree": 1, "too_close_to_tell": 1}}, "r²SCAN against r²SCAN+rVV10": {"on_each_member's_sign": {"agree": 3, "disagree": 0}, "on_each_pair's_order": {"agree": 2, "disagree": 0, "too_close_to_tell": 1}, "mean_difference": -0.0767, "mean_absolute_difference_as_percent_of_the_mean_size": 5.5, "mean_absolute_difference_in_changes_between_members_as_percent_of_their_mean_size": 50.0}, "PBEsol against r²SCAN+rVV10": {"on_each_member's_sign": {"agree": 3, "disagree": 0}, "on_each_pair's_order": {"agree": 2, "disagree": 0, "too_close_to_tell": 1}, "mean_difference": -0.0667, "mean_absolute_difference_as_percent_of_the_mean_size": 4.8, "mean_absolute_difference_in_changes_between_members_as_percent_of_their_mean_size": 33.3}, "LDA against r²SCAN+rVV10": {"on_each_member's_sign": {"agree": 3, "disagree": 0}, "on_each_pair's_order": {"agree": 2, "disagree": 0, "too_close_to_tell": 1}, "mean_difference": 0.0167, "mean_absolute_difference_as_percent_of_the_mean_size": 1.2, "mean_absolute_difference_in_changes_between_members_as_percent_of_their_mean_size": 33.3}, "HSE06 against r²SCAN+rVV10": {"on_each_member's_sign": {"agree": 3, "disagree": 0}, "on_each_pair's_order": {"agree": 2, "disagree": 1}, "mean_difference": -0.183, "mean_absolute_difference_as_percent_of_the_mean_size": 13.1, "mean_absolute_difference_in_changes_between_members_as_percent_of_their_mean_size": 83.3}}}, {"quantity": "the wurtzite phase's d33 with its plane clamped, in pm/V", "methods_and_checks": ["DFT, for one domain at 0 K, from structures that the learned potential PET-MAD proposed. Each functional has its own relaxations. Against measurements, the constants d of stress-free cells in r²SCAN+rVV10 had errors of +71 to +122% (2 values) in ZnO and its alloys."], "members": [{"member": "n = 1 (Zn32Mg16O47)", "r²SCAN+rVV10": 7.33, "r²SCAN": 7.01, "PBEsol": 7.32, "LDA": 7.08, "HSE06": 6.59}, {"member": "n = 2 (Zn32Mg16O46)", "r²SCAN+rVV10": 8.02, "r²SCAN": 7.56, "PBEsol": 7.95, "LDA": 7.78, "HSE06": 6.88}, {"member": "n = 3 (Zn32Mg16O45)", "r²SCAN+rVV10": 7.69, "r²SCAN": 7.28, "PBEsol": 7.74, "LDA": 7.51, "HSE06": 6.65}], "agreement": {"margin": 0.05, "all methods": {"on_each_member's_sign": {"agree": 3, "disagree": 0}, "on_each_pair's_order": {"agree": 3, "disagree": 0}}, "r²SCAN against r²SCAN+rVV10": {"on_each_member's_sign": {"agree": 3, "disagree": 0}, "on_each_pair's_order": {"agree": 3, "disagree": 0}, "mean_difference": -0.397, "mean_absolute_difference_as_percent_of_the_mean_size": 5.2, "mean_absolute_difference_in_changes_between_members_as_percent_of_their_mean_size": 20.3}, "PBEsol against r²SCAN+rVV10": {"on_each_member's_sign": {"agree": 3, "disagree": 0}, "on_each_pair's_order": {"agree": 3, "disagree": 0}, "mean_difference": -0.01, "mean_absolute_difference_as_percent_of_the_mean_size": 0.6, "mean_absolute_difference_in_changes_between_members_as_percent_of_their_mean_size": 17.4}, "LDA against r²SCAN+rVV10": {"on_each_member's_sign": {"agree": 3, "disagree": 0}, "on_each_pair's_order": {"agree": 3, "disagree": 0}, "mean_difference": -0.223, "mean_absolute_difference_as_percent_of_the_mean_size": 2.9, "mean_absolute_difference_in_changes_between_members_as_percent_of_their_mean_size": 10.1}, "HSE06 against r²SCAN+rVV10": {"on_each_member's_sign": {"agree": 3, "disagree": 0}, "on_each_pair's_order": {"agree": 3, "disagree": 0}, "mean_difference": -0.973, "mean_absolute_difference_as_percent_of_the_mean_size": 12.7, "mean_absolute_difference_in_changes_between_members_as_percent_of_their_mean_size": 58.0}}}, {"quantity": "the wurtzite phase's thickness coupling kt², in %", "methods_and_checks": ["DFT, for one domain at 0 K, from structures that the learned potential PET-MAD proposed. Each functional has its own relaxations. This quantity wasn't checked against measurements in ZnO."], "members": [{"member": "n = 1 (Zn32Mg16O47)", "r²SCAN+rVV10": 12.0, "r²SCAN": 10.9, "PBEsol": 10.6, "LDA": 11.4, "HSE06": 9.9}, {"member": "n = 2 (Zn32Mg16O46)", "r²SCAN+rVV10": 12.8, "r²SCAN": 11.3, "PBEsol": 11.2, "LDA": 12.3, "HSE06": 9.8}, {"member": "n = 3 (Zn32Mg16O45)", "r²SCAN+rVV10": 11.5, "r²SCAN": 10.2, "PBEsol": 10.3, "LDA": 11.3, "HSE06": 8.7}], "agreement": {"margin": 0.15, "all methods": {"on_each_member's_sign": {"agree": 3, "disagree": 0}, "on_each_pair's_order": {"agree": 1, "disagree": 0, "too_close_to_tell": 2}}, "r²SCAN against r²SCAN+rVV10": {"on_each_member's_sign": {"agree": 3, "disagree": 0}, "on_each_pair's_order": {"agree": 3, "disagree": 0}, "mean_difference": -1.3, "mean_absolute_difference_as_percent_of_the_mean_size": 10.7, "mean_absolute_difference_in_changes_between_members_as_percent_of_their_mean_size": 30.8}, "PBEsol against r²SCAN+rVV10": {"on_each_member's_sign": {"agree": 3, "disagree": 0}, "on_each_pair's_order": {"agree": 3, "disagree": 0}, "mean_difference": -1.4, "mean_absolute_difference_as_percent_of_the_mean_size": 11.6, "mean_absolute_difference_in_changes_between_members_as_percent_of_their_mean_size": 30.8}, "LDA against r²SCAN+rVV10": {"on_each_member's_sign": {"agree": 3, "disagree": 0}, "on_each_pair's_order": {"agree": 2, "disagree": 0, "too_close_to_tell": 1}, "mean_difference": -0.433, "mean_absolute_difference_as_percent_of_the_mean_size": 3.6, "mean_absolute_difference_in_changes_between_members_as_percent_of_their_mean_size": 30.8}, "HSE06 against r²SCAN+rVV10": {"on_each_member's_sign": {"agree": 3, "disagree": 0}, "on_each_pair's_order": {"agree": 2, "disagree": 0, "too_close_to_tell": 1}, "mean_difference": -2.63, "mean_absolute_difference_as_percent_of_the_mean_size": 21.8, "mean_absolute_difference_in_changes_between_members_as_percent_of_their_mean_size": 69.2}}}, {"quantity": "the wurtzite phase's C33, in GPa", "methods_and_checks": ["DFT, for one domain at 0 K, from structures that the learned potential PET-MAD proposed. Each functional has its own relaxations. Against measurements, the stiffness of stress-free cells in r²SCAN+rVV10 had errors of −19 to +14% (5 values) in ZnO and its alloys."], "members": [{"member": "n = 1 (Zn32Mg16O47)", "r²SCAN+rVV10": 191.0, "r²SCAN": 191.0, "PBEsol": 183.0, "LDA": 200.0, "HSE06": 190.0}, {"member": "n = 2 (Zn32Mg16O46)", "r²SCAN+rVV10": 178.0, "r²SCAN": 178.0, "PBEsol": 170.0, "LDA": 185.0, "HSE06": 179.0}, {"member": "n = 3 (Zn32Mg16O45)", "r²SCAN+rVV10": 178.0, "r²SCAN": 177.0, "PBEsol": 169.0, "LDA": 186.0, "HSE06": 176.0}], "agreement": {"margin": 1.5, "all methods": {"on_each_member's_sign": {"agree": 3, "disagree": 0}, "on_each_pair's_order": {"agree": 2, "disagree": 0, "too_close_to_tell": 1}}, "r²SCAN against r²SCAN+rVV10": {"on_each_member's_sign": {"agree": 3, "disagree": 0}, "on_each_pair's_order": {"agree": 2, "disagree": 0, "too_close_to_tell": 1}, "mean_difference": -0.333, "mean_absolute_difference_as_percent_of_the_mean_size": 0.2, "mean_absolute_difference_in_changes_between_members_as_percent_of_their_mean_size": 7.7}, "PBEsol against r²SCAN+rVV10": {"on_each_member's_sign": {"agree": 3, "disagree": 0}, "on_each_pair's_order": {"agree": 2, "disagree": 0, "too_close_to_tell": 1}, "mean_difference": -8.33, "mean_absolute_difference_as_percent_of_the_mean_size": 4.6, "mean_absolute_difference_in_changes_between_members_as_percent_of_their_mean_size": 7.7}, "LDA against r²SCAN+rVV10": {"on_each_member's_sign": {"agree": 3, "disagree": 0}, "on_each_pair's_order": {"agree": 2, "disagree": 0, "too_close_to_tell": 1}, "mean_difference": 8.0, "mean_absolute_difference_as_percent_of_the_mean_size": 4.4, "mean_absolute_difference_in_changes_between_members_as_percent_of_their_mean_size": 15.4}, "HSE06 against r²SCAN+rVV10": {"on_each_member's_sign": {"agree": 3, "disagree": 0}, "on_each_pair's_order": {"agree": 2, "disagree": 0, "too_close_to_tell": 1}, "mean_difference": -0.667, "mean_absolute_difference_as_percent_of_the_mean_size": 0.7, "mean_absolute_difference_in_changes_between_members_as_percent_of_their_mean_size": 23.1}}}]}